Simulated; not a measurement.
{"series": "on α-cristobalite SiO₂(101) with 4.9 single silanols per nm²: first M(NEtMe)₄ binds at O–H and loses NEtMe as HNEtMe; and in this step O₃ enters a C–H bond of the grafted group's NEtMe", "what_changes": "the central atom M", "about": "These values are gathered from the members' own records, and the series may have further members that aren't given here. A pair of members is compared in the methods that have both. The methods disagree on it if two put it in opposite orders, each by more than any stated margin, and it's otherwise too close to tell if one is within that margin. Signs are counted likewise. A percentage is null where the mean size is within the margin. Agreement between methods doesn't show that they're right.", "quantities": [{"quantity": "the barrier from the lowest earlier minimum on the surface to the saddle, in eV", "methods_and_checks": ["Plane-wave PAW DFT on slabs in the DFT code, with no zero-point terms. A learned potential proposed the structures, r²SCAN+rVV10 converged them, and any other method is a single point on those. This sort of step hasn't been checked against measurements. Where 17 of our saddles' energies from the gas were set against experiments, mostly for small molecules on silicon and metals, r²SCAN+rVV10 was off by 0.38 eV on average (70% of their mean size), and too low in 16. On the same structures the error was 0.30 eV (55%) in rev-vdW-DF2, 0.28 eV (51%) in RPBE. RPBE has no dispersion term, so can put a state that dispersion binds, as it does a large adsorbed molecule, far too high. The methods' agreement is therefore also counted without it."], "members": [{"member": "Hf", "note": "Its own record lists a doubt. The program warned of one of its states in rev-vdW-DF2 and RPBE.", "r²SCAN+rVV10": 0.65, "HSE06-D3(BJ)": 0.5, "rev-vdW-DF2": 0.34, "RPBE": 0.28}, {"member": "Zr", "note": "Its own record lists a doubt. The program warned of one of its states in rev-vdW-DF2 and RPBE.", "r²SCAN+rVV10": 0.61, "HSE06-D3(BJ)": 0.46, "rev-vdW-DF2": 0.3, "RPBE": 0.22}], "agreement": {"margin": 0.03, "all methods but RPBE": {"on_each_member's_sign": {"agree": 2, "disagree": 0}, "on_each_pair's_order": {"agree": 1, "disagree": 0}}, "all methods": {"on_each_member's_sign": {"agree": 2, "disagree": 0}, "on_each_pair's_order": {"agree": 1, "disagree": 0}}, "HSE06-D3(BJ) against r²SCAN+rVV10": {"on_each_member's_sign": {"agree": 2, "disagree": 0}, "on_each_pair's_order": {"agree": 1, "disagree": 0}, "mean_difference": -0.15, "mean_absolute_difference_as_percent_of_the_mean_size": 23.8, "mean_absolute_difference_in_changes_between_members_as_percent_of_their_mean_size": 0.0}, "rev-vdW-DF2 against r²SCAN+rVV10": {"on_each_member's_sign": {"agree": 2, "disagree": 0}, "on_each_pair's_order": {"agree": 1, "disagree": 0}, "mean_difference": -0.31, "mean_absolute_difference_as_percent_of_the_mean_size": 49.2, "mean_absolute_difference_in_changes_between_members_as_percent_of_their_mean_size": 0.0}, "RPBE against r²SCAN+rVV10": {"on_each_member's_sign": {"agree": 2, "disagree": 0}, "on_each_pair's_order": {"agree": 1, "disagree": 0}, "mean_difference": -0.38, "mean_absolute_difference_as_percent_of_the_mean_size": 60.3, "mean_absolute_difference_in_changes_between_members_as_percent_of_their_mean_size": 50.0}}}, {"quantity": "the largest rise on the whole way from the reactants to the products, any desorption included, in eV", "methods_and_checks": ["Plane-wave PAW DFT on slabs in the DFT code, with no zero-point terms. A learned potential proposed the structures, r²SCAN+rVV10 converged them, and any other method is a single point on those. This sort of step hasn't been checked against measurements. Where 17 of our saddles' energies from the gas were set against experiments, mostly for small molecules on silicon and metals, r²SCAN+rVV10 was off by 0.38 eV on average (70% of their mean size), and too low in 16. On the same structures the error was 0.30 eV (55%) in rev-vdW-DF2, 0.28 eV (51%) in RPBE. RPBE has no dispersion term, so can put a state that dispersion binds, as it does a large adsorbed molecule, far too high. The methods' agreement is therefore also counted without it."], "members": [{"member": "Hf", "note": "Its own record lists a doubt. The program warned of one of its states in rev-vdW-DF2 and RPBE.", "r²SCAN+rVV10": 0.65, "HSE06-D3(BJ)": 0.5, "rev-vdW-DF2": 0.34, "RPBE": 0.28}, {"member": "Zr", "note": "Its own record lists a doubt. The program warned of one of its states in rev-vdW-DF2 and RPBE.", "r²SCAN+rVV10": 0.61, "HSE06-D3(BJ)": 0.46, "rev-vdW-DF2": 0.3, "RPBE": 0.22}], "agreement": {"margin": 0.03, "all methods but RPBE": {"on_each_member's_sign": {"agree": 2, "disagree": 0}, "on_each_pair's_order": {"agree": 1, "disagree": 0}}, "all methods": {"on_each_member's_sign": {"agree": 2, "disagree": 0}, "on_each_pair's_order": {"agree": 1, "disagree": 0}}, "HSE06-D3(BJ) against r²SCAN+rVV10": {"on_each_member's_sign": {"agree": 2, "disagree": 0}, "on_each_pair's_order": {"agree": 1, "disagree": 0}, "mean_difference": -0.15, "mean_absolute_difference_as_percent_of_the_mean_size": 23.8, "mean_absolute_difference_in_changes_between_members_as_percent_of_their_mean_size": 0.0}, "rev-vdW-DF2 against r²SCAN+rVV10": {"on_each_member's_sign": {"agree": 2, "disagree": 0}, "on_each_pair's_order": {"agree": 1, "disagree": 0}, "mean_difference": -0.31, "mean_absolute_difference_as_percent_of_the_mean_size": 49.2, "mean_absolute_difference_in_changes_between_members_as_percent_of_their_mean_size": 0.0}, "RPBE against r²SCAN+rVV10": {"on_each_member's_sign": {"agree": 2, "disagree": 0}, "on_each_pair's_order": {"agree": 1, "disagree": 0}, "mean_difference": -0.38, "mean_absolute_difference_as_percent_of_the_mean_size": 60.3, "mean_absolute_difference_in_changes_between_members_as_percent_of_their_mean_size": 50.0}}}, {"quantity": "the saddle's energy from the gas, in eV", "methods_and_checks": ["Plane-wave PAW DFT on slabs in the DFT code, with no zero-point terms. A learned potential proposed the structures, r²SCAN+rVV10 converged them, and any other method is a single point on those. This sort of step hasn't been checked against measurements. Where 17 of our saddles' energies from the gas were set against experiments, mostly for small molecules on silicon and metals, r²SCAN+rVV10 was off by 0.38 eV on average (70% of their mean size), and too low in 16. On the same structures the error was 0.30 eV (55%) in rev-vdW-DF2, 0.28 eV (51%) in RPBE. RPBE has no dispersion term, so can put a state that dispersion binds, as it does a large adsorbed molecule, far too high. The methods' agreement is therefore also counted without it."], "members": [{"member": "Hf", "note": "Its own record lists a doubt.", "r²SCAN+rVV10": -1.18, "HSE06-D3(BJ)": -0.82, "rev-vdW-DF2": -1.11, "RPBE": -0.6}, {"member": "Zr", "note": "Its own record lists a doubt.", "r²SCAN+rVV10": -1.23, "HSE06-D3(BJ)": -0.89, "rev-vdW-DF2": -1.14, "RPBE": -0.63}], "agreement": {"margin": 0.03, "all methods but RPBE": {"on_each_member's_sign": {"agree": 2, "disagree": 0}, "on_each_pair's_order": {"agree": 0, "disagree": 0, "too_close_to_tell": 1}}, "all methods": {"on_each_member's_sign": {"agree": 2, "disagree": 0}, "on_each_pair's_order": {"agree": 0, "disagree": 0, "too_close_to_tell": 1}}, "HSE06-D3(BJ) against r²SCAN+rVV10": {"on_each_member's_sign": {"agree": 2, "disagree": 0}, "on_each_pair's_order": {"agree": 1, "disagree": 0}, "mean_difference": 0.35, "mean_absolute_difference_as_percent_of_the_mean_size": 29.0, "mean_absolute_difference_in_changes_between_members_as_percent_of_their_mean_size": 40.0}, "rev-vdW-DF2 against r²SCAN+rVV10": {"on_each_member's_sign": {"agree": 2, "disagree": 0}, "on_each_pair's_order": {"agree": 0, "disagree": 0, "too_close_to_tell": 1}, "mean_difference": 0.08, "mean_absolute_difference_as_percent_of_the_mean_size": 6.6, "mean_absolute_difference_in_changes_between_members_as_percent_of_their_mean_size": 40.0}, "RPBE against r²SCAN+rVV10": {"on_each_member's_sign": {"agree": 2, "disagree": 0}, "on_each_pair's_order": {"agree": 0, "disagree": 0, "too_close_to_tell": 1}, "mean_difference": 0.59, "mean_absolute_difference_as_percent_of_the_mean_size": 49.0, "mean_absolute_difference_in_changes_between_members_as_percent_of_their_mean_size": 40.0}}}, {"quantity": "the adsorption energy, in eV", "methods_and_checks": ["Plane-wave PAW DFT on slabs in the DFT code, with no zero-point terms. A learned potential proposed the structures, r²SCAN+rVV10 converged them, and any other method is a single point on those. This sort of step hasn't been checked against measurements. Where 17 of our saddles' energies from the gas were set against experiments, mostly for small molecules on silicon and metals, r²SCAN+rVV10 was off by 0.38 eV on average (70% of their mean size), and too low in 16. On the same structures the error was 0.30 eV (55%) in rev-vdW-DF2, 0.28 eV (51%) in RPBE. RPBE has no dispersion term, so can put a state that dispersion binds, as it does a large adsorbed molecule, far too high. The methods' agreement is therefore also counted without it."], "members": [{"member": "Hf", "note": "Its own record lists a doubt. In its adsorbed state the surface is already a radical, so the gas has begun to react. The program warned of one of its states in rev-vdW-DF2 and RPBE.", "r²SCAN+rVV10": -1.83, "HSE06-D3(BJ)": -1.32, "rev-vdW-DF2": -1.45, "RPBE": -0.65}, {"member": "Zr", "note": "Its own record lists a doubt. In its adsorbed state the surface is already a radical, so the gas has begun to react. The program warned of one of its states in rev-vdW-DF2 and RPBE.", "r²SCAN+rVV10": -1.84, "HSE06-D3(BJ)": -1.35, "rev-vdW-DF2": -1.44, "RPBE": -0.67}], "agreement": {"margin": 0.03, "all methods but RPBE": {"on_each_member's_sign": {"agree": 2, "disagree": 0}, "on_each_pair's_order": {"agree": 0, "disagree": 0, "too_close_to_tell": 1}}, "all methods": {"on_each_member's_sign": {"agree": 2, "disagree": 0}, "on_each_pair's_order": {"agree": 0, "disagree": 0, "too_close_to_tell": 1}}, "HSE06-D3(BJ) against r²SCAN+rVV10": {"on_each_member's_sign": {"agree": 2, "disagree": 0}, "on_each_pair's_order": {"agree": 0, "disagree": 0, "too_close_to_tell": 1}, "mean_difference": 0.5, "mean_absolute_difference_as_percent_of_the_mean_size": 27.2, "mean_absolute_difference_in_changes_between_members_as_percent_of_their_mean_size": null}, "rev-vdW-DF2 against r²SCAN+rVV10": {"on_each_member's_sign": {"agree": 2, "disagree": 0}, "on_each_pair's_order": {"agree": 0, "disagree": 0, "too_close_to_tell": 1}, "mean_difference": 0.39, "mean_absolute_difference_as_percent_of_the_mean_size": 21.3, "mean_absolute_difference_in_changes_between_members_as_percent_of_their_mean_size": null}, "RPBE against r²SCAN+rVV10": {"on_each_member's_sign": {"agree": 2, "disagree": 0}, "on_each_pair's_order": {"agree": 0, "disagree": 0, "too_close_to_tell": 1}, "mean_difference": 1.18, "mean_absolute_difference_as_percent_of_the_mean_size": 64.0, "mean_absolute_difference_in_changes_between_members_as_percent_of_their_mean_size": null}}}, {"quantity": "the reaction energy, in eV", "methods_and_checks": ["Plane-wave PAW DFT on slabs in the DFT code, with no zero-point terms. A learned potential proposed the structures, r²SCAN+rVV10 converged them, and any other method is a single point on those. This sort of step hasn't been checked against measurements. Where 17 of our saddles' energies from the gas were set against experiments, mostly for small molecules on silicon and metals, r²SCAN+rVV10 was off by 0.38 eV on average (70% of their mean size), and too low in 16. On the same structures the error was 0.30 eV (55%) in rev-vdW-DF2, 0.28 eV (51%) in RPBE. RPBE has no dispersion term, so can put a state that dispersion binds, as it does a large adsorbed molecule, far too high. The methods' agreement is therefore also counted without it."], "members": [{"member": "Hf", "note": "Its own record lists a doubt.", "r²SCAN+rVV10": -2.38, "HSE06-D3(BJ)": -2.29, "rev-vdW-DF2": -2.07, "RPBE": -1.44}, {"member": "Zr", "note": "Its own record lists a doubt.", "r²SCAN+rVV10": -2.41, "HSE06-D3(BJ)": -2.33, "rev-vdW-DF2": -2.14, "RPBE": -1.55}], "agreement": {"margin": 0.03, "all methods but RPBE": {"on_each_member's_sign": {"agree": 2, "disagree": 0}, "on_each_pair's_order": {"agree": 0, "disagree": 0, "too_close_to_tell": 1}}, "all methods": {"on_each_member's_sign": {"agree": 2, "disagree": 0}, "on_each_pair's_order": {"agree": 0, "disagree": 0, "too_close_to_tell": 1}}, "HSE06-D3(BJ) against r²SCAN+rVV10": {"on_each_member's_sign": {"agree": 2, "disagree": 0}, "on_each_pair's_order": {"agree": 0, "disagree": 0, "too_close_to_tell": 1}, "mean_difference": 0.085, "mean_absolute_difference_as_percent_of_the_mean_size": 3.5, "mean_absolute_difference_in_changes_between_members_as_percent_of_their_mean_size": 33.3}, "rev-vdW-DF2 against r²SCAN+rVV10": {"on_each_member's_sign": {"agree": 2, "disagree": 0}, "on_each_pair's_order": {"agree": 0, "disagree": 0, "too_close_to_tell": 1}, "mean_difference": 0.29, "mean_absolute_difference_as_percent_of_the_mean_size": 12.1, "mean_absolute_difference_in_changes_between_members_as_percent_of_their_mean_size": 133.3}, "RPBE against r²SCAN+rVV10": {"on_each_member's_sign": {"agree": 2, "disagree": 0}, "on_each_pair's_order": {"agree": 0, "disagree": 0, "too_close_to_tell": 1}, "mean_difference": 0.9, "mean_absolute_difference_as_percent_of_the_mean_size": 37.6, "mean_absolute_difference_in_changes_between_members_as_percent_of_their_mean_size": 266.7}}}]}